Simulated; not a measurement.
{"formula": "Mg2Pd13", "space_group": "P-1", "property": "magnetic ground state among collinear orders", "method": {"name": "r²SCAN", "program": "dft", "known_error": "On metals with no moment on V to Ni or in an f shell in our tests, it told rightly whether a magnet has a net moment or is an antiferromagnet in 4 of 7, gave moments to 7 of 18 that have no magnetic order, and made weak magnets' moments several times too large. Its competing phases and elements may have used any of our builds. Put on one zero, their energies agreed within 0.13 meV per atom in nine of ten, but about one magnetic run in fifty ended in another state."}, "notes": ["The moments are spins alone, and a site's is that within a sphere whose radius is about 0.4 of its atom's shortest bond.", "A label such as Pd1 counts that element's sites, in the structure's order."], "caution": "Some of these results are doubtful; see the notes after them.", "structure": {"cell": {"a": 4.812, "b": 6.795, "c": 7.328, "alpha": 71.61, "beta": 83.66, "gamma": 89.36}, "sites": [["Mg", "2i", 0.0712, 0.1433, 0.6056], ["Pd", "1a", 0, 0, 0], ["Pd", "2i", 0.136, 0.2629, 0.2035], ["Pd", "2i", 0.1996, 0.4041, 0.7994], ["Pd", "2i", 0.269, 0.5346, 0.3991], ["Pd", "2i", 0.3339, 0.6695, 0.0005], ["Pd", "2i", 0.39, 0.8048, 0.6003], ["Pd", "2i", 0.4679, 0.9339, 0.2008]], "relaxed_in": "r²SCAN", "starting_structure": "a calculated one from the Alexandria database"}, "values": {"magnetic_order": "ferromagnetic", "kind_of_order_is_decided_in_this_method": false, "net_moment_μB_per_formula_unit": 2.16, "magnetisation_T": 0.11, "site_moments_μB": {"Pd1": 0.17, "Pd2": 0.18, "Pd3": 0.2, "Pd4": 0.17, "Pd5": 0.22, "Pd6": 0.14, "Pd7": 0.16}, "spin_polarisation_at_fermi_level_percent": -45, "list_of_orders": [{"order": "parallel spins", "energy_meV_per_magnetic_atom": 0}, {"order": "no moments", "energy_meV_per_magnetic_atom": 1.7}]}, "ground_state": {"method": "r²SCAN", "program": "dft", "energy_above_hull_meV_per_atom": 26}, "notes_on_the_results": {"notes": ["By their coarse meshes of k-points, the list's energies can be several meV off.", "The polarisation is averaged over about 0.1 eV, and is negative since it favours the minority spin.", "The magnetic order is undecided, since the lowest states are too close to rank with confidence. One of them has no moments, and the values are for another. DFT often gives a metal weak moments that the real one lacks, so this one's may not be real.", "This is the lowest state found from ten collinear starts. The list's distances and energies, per Pd, are from rougher runs with fewer k-points, on the structure relaxed from parallel spins. With the full k-points, and relaxed only where that promised a gain, the best other state lies 1.8 meV per Pd higher."]}}